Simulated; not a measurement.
{"material": "RhGa on 3C-SiC(110)", "family": "contacts to silicon carbide", "design": {"semiconductor": "3C-SiC", "face": "(110)", "contact": "RhGa"}, "name": "RhGa on 3C-SiC(110)", "semiconductor": "3C-SiC", "semiconductor_face": "(110)", "contact": "RhGa", "contact_structure": "relaxed from COD 1540930", "contact_space_group": "Pm-3m", "spin": "none, so any magnetic order is left out", "terminating_element": null, "segregated_element": null, "method": "Periodic cells of alternating semiconductor and contact, each with two interfaces and its own orientation of the contact, which takes the strain. The learned potential PET-MAD chose each cell's endings and arrangement. Our DFT code then relaxed all but the semiconductor's middle in r²SCAN (PAW, 480 eV). A barrier joins r²SCAN's Fermi level to the bulk's HSE06 band edges through the electrostatic potential in that middle, with spin–orbit coupling in the valence edge. It and the interface energy are means of the cell's two interfaces. The interface energy is against the bulk semiconductor and the strained contact, whose strain energy is the learned potential's, at the chemical potentials given, which are in the middle of any range that is left free, and against the pure element for any added atoms. That with no reservoir has each cell at the potentials that favour it least, of those that the two crystals allow. A relaxation has settled once its forces are under 0.12 eV/Å and the next step promises under 0.03 eV, or once they are under 0.35 eV/Å and two steps have gained under 0.03 eV.", "check_against_measurements": {"summary": "This method failed its comparison with measurements on such contacts. Against 8 published barriers of cleanly laid or reacted contacts on bare 6H-SiC, it was 0.39 eV off (root mean square), and 0.18 eV too high on average. Seven more, on oxygen-covered 3C-SiC, were 0.71 eV too low. Over all 15, the difference between two contacts was 0.51 eV off, which is worse than the 0.41 eV of predicting none, and had the right sign in only 12 of 23 pairs that differ by 0.2 eV or more. Most compounds, and interface energies, are unchecked. The calculated gaps are 0.11 to 0.14 eV under the measured ones in Hara's thesis (Kyoto University). So these values are this method's, and aren't known to be a real contact's.", "properties": {}}, "notes": ["with one cell, the barrier is that of the arrangement found, and another search could give a different one", "every interface is clean and at 0 K; the search lets the outer 3 to 4 Å of each crystal mix, which for a reactive metal can take up most or all of the contact, as that may be only 11 Å thick", "the search is short and can miss the lowest arrangement, and the barriers have no image lowering or band bending", "the k-mesh is shifted to leave out the zone's centre, so states at a band's very edge aren't sampled; a negative barrier means that the Fermi level lies in the band, and its size is rough", "VASP supplied the band edges' small steps from the k-mesh to the true extrema, and the spin–orbit shift"], "electron_barrier_eV": 0.75, "hole_barrier_eV": 1.47, "hse06_band_gap_eV": 2.22, "interface_energy_J_per_m2": 1.27, "interface_energy_with_no_reservoir_J_per_m2": 2.35, "values_are": "means over the cells", "cells_without_a_result": 0, "barrier_standard_error_eV": 0.27, "barrier_standard_error_is": "from the 0.27 eV by which such a contact's cells usually scatter", "chemical_potentials_against_the_elements_eV": {"Si": -0.36, "C": -0.36, "Rh": -0.73, "Ga": -0.73}, "cells": [{"contact_face": "(100)", "contact_strains_percent": [2.5, -3.4], "area_angstrom2": 53.6, "formula": "C48Ga24Rh30Si56", "electron_barrier_eV": 0.75, "hole_barrier_eV": 1.47, "interface_energy_J_per_m2": 1.27, "k_mesh": [4, 4, 1], "largest_force_eV_per_angstrom": 0.07, "relaxation_settled": true, "thickest_mixed_layer_angstrom": 0.0, "contact_atoms": 54, "contact_atoms_over_3.6_angstrom_from_the_semiconductors": 34, "structure_from_the_learned_potential": {"lattice_angstrom": [[6.157, 0.0, 0.0], [0.0, 8.707, 0.0], [-1.547, 2.185, 35.132]], "species": ["Rh", "Rh", "Rh", "Rh", "Rh", "Rh", "Ga", "Ga", "Ga", "Ga", "Ga", "Ga", "Rh", "Rh", "Rh", "Rh", "Rh", "Rh", "Si", "Si", "Si", "Si", "Si", "Si", "C", "Si", "Si", "C", "C", "C", "C", "C", "Si", "C", "C", "Si", "Si", "Si", "Si", "C", "Si", "C", "Si", "C", "Si", "C", "Si", "C", "Si", "C", "Si", "C", "Si", "C", "Si", "C", "Si", "C", "Si", "C", "Si", "C", "Si", "C", "Si", "C", "Si", "C", "Si", "C", "Si", "C", "Si", "C", "Si", "C", "Si", "C", "Si", "C", "Si", "C", "Si", "C", "Si", "C", "Si", "C", "Si", "C", "Si", "C", "Si", "C", "Si", "C", "Si", "C", "Si", "C", "Si", "C", "Si", "Si", "Si", "C", "C", "Si", "C", "C", "C", "C", "C", "Si", "C", "Si", "Si", "Si", "Si", "Si", "Si", "Si", "Rh", "Rh", "Rh", "Rh", "Rh", "Rh", "Ga", "Ga", "Ga", "Ga", "Ga", "Ga", "Rh", "Rh", "Rh", "Rh", "Rh", "Rh", "Ga", "Ga", "Ga", "Ga", "Ga", "Ga", "Rh", "Rh", "Rh", "Rh", "Rh", "Rh", "Ga", "Ga", "Ga", "Ga", "Ga", "Ga"], "cartesian_positions_angstrom": [[1.548, 2.947, -14.619], [4.615, 2.947, -14.618], [4.622, 0.03, -14.576], [1.543, 0.03, -14.578], [1.539, 5.856, -14.479], [4.628, 5.856, -14.481], [0.004, 1.518, -13.089], [3.082, 1.497, -13.02], [3.085, 4.448, -13.01], [0.005, 4.455, -13.008], [3.084, 7.25, -12.976], [-0.001, 7.186, -12.837], [4.632, 3.045, -11.65], [1.53, 3.047, -11.653], [4.652, 0.033, -11.611], [1.508, 0.028, -11.619], [4.558, 5.815, -10.779], [1.601, 5.816, -10.781], [3.078, 7.733, -10.22], [3.079, 4.071, -10.129], [0.002, 4.161, -10.095], [0.012, 0.338, -9.742], [1.444, 2.105, -8.506], [4.71, 2.109, -8.51], [3.077, 3.13, -8.51], [1.51, 6.558, -8.502], [4.651, 6.56, -8.503], [0.0, 3.306, -8.43], [0.002, 7.673, -8.41], [3.079, 7.607, -8.385], [1.543, 5.425, -6.972], [4.614, 5.426, -6.972], [3.079, 4.316, -6.981], [4.626, 1.089, -6.91], [1.531, 1.089, -6.906], [3.079, 0.024, -6.921], [0.0, 4.364, -6.923], [0.0, 0.0, -6.869], [4.609, 6.521, -5.4], [3.079, 3.277, -5.4], [4.618, 2.191, -5.385], [3.078, 7.62, -5.391], [1.548, 6.521, -5.4], [6.157, 3.276, -5.384], [1.54, 2.191, -5.384], [6.157, 7.596, -5.37], [0.0, 0.0, -3.848], [4.618, 5.442, -3.848], [0.0, 4.354, -3.848], [4.618, 1.088, -3.848], [3.079, 0.0, -3.848], [1.539, 5.442, -3.848], [3.079, 4.354, -3.848], [1.539, 1.088, -3.848], [1.539, 2.177, -2.309], [0.0, 7.619, -2.309], [1.539, 6.531, -2.309], [0.0, 3.265, -2.309], [4.618, 2.177, -2.309], [3.079, 7.619, -2.309], [4.618, 6.531, -2.309], [3.079, 3.265, -2.309], [3.079, 4.354, -0.77], [1.539, 1.088, -0.77], [3.079, 0.0, -0.77], [1.539, 5.442, -0.77], [6.157, 4.354, -0.77], [4.618, 1.088, -0.77], [6.157, 0.0, -0.77], [4.618, 5.442, -0.77], [4.618, 6.531, 0.77], [3.079, 3.265, 0.77], [4.618, 2.177, 0.77], [3.079, 7.619, 0.77], [1.539, 6.531, 0.77], [0.0, 3.265, 0.77], [1.539, 2.177, 0.77], [0.0, 7.619, 0.77], [0.0, 0.0, 2.309], [4.618, 5.442, 2.309], [0.0, 4.354, 2.309], [4.618, 1.088, 2.309], [3.079, 0.0, 2.309], [1.539, 5.442, 2.309], [3.079, 4.354, 2.309], [1.539, 1.088, 2.309], [1.539, 2.177, 3.848], [0.0, 7.619, 3.848], [1.539, 6.531, 3.848], [0.0, 3.265, 3.848], [4.618, 2.177, 3.848], [3.079, 7.619, 3.848], [4.618, 6.531, 3.848], [3.079, 3.265, 3.848], [3.079, 4.366, 5.386], [1.539, 1.063, 5.368], [3.088, -0.012, 5.402], [1.539, 5.451, 5.381], [-0.0, 4.366, 5.386], [4.618, 1.088, 5.39], [-0.009, -0.012, 5.402], [4.618, 5.452, 5.398], [1.539, 2.174, 6.868], [1.54, 6.538, 6.922], [4.618, 2.199, 6.921], [0.009, 3.263, 6.907], [3.07, 3.263, 6.908], [4.618, 6.488, 6.982], [6.153, 7.598, 6.972], [3.083, 7.599, 6.972], [4.618, 1.073, 8.384], [1.539, 1.139, 8.411], [1.541, 5.48, 8.43], [0.032, 0.026, 8.502], [4.619, 5.302, 8.513], [3.047, 0.026, 8.502], [0.096, 4.279, 8.506], [2.986, 4.279, 8.508], [1.537, 2.514, 9.738], [1.541, 6.337, 10.094], [4.62, 6.248, 10.129], [4.618, 1.204, 10.219], [3.138, 7.996, 10.782], [6.095, 7.996, 10.782], [3.044, 2.213, 11.612], [0.029, 2.211, 11.616], [3.066, 5.228, 11.657], [0.011, 5.228, 11.658], [1.541, 0.658, 12.832], [4.616, 0.725, 12.979], [1.539, 6.64, 13.012], [4.617, 6.634, 13.013], [4.617, 3.678, 13.022], [1.538, 3.698, 13.089], [0.004, 8.041, 14.483], [3.071, 8.041, 14.484], [3.075, 2.214, 14.576], [6.154, 2.214, 14.578], [3.081, 5.131, 14.62], [6.149, 5.131, 14.62], [4.616, 0.767, 16.052], [4.616, 6.598, 16.06], [4.615, 3.664, 16.056], [1.537, 0.767, 16.038], [1.537, 6.594, 16.058], [1.537, 3.668, 16.065], [3.075, 8.032, 17.566], [3.075, 5.131, 17.567], [3.075, 2.216, 17.567], [6.153, 8.033, 17.566], [6.153, 5.131, 17.566], [6.153, 2.216, 17.567], [4.615, 0.767, 19.096], [4.615, 6.595, 19.077], [4.614, 3.668, 19.069], [1.536, 0.767, 19.082], [1.536, 6.599, 19.073], [1.536, 3.665, 19.077]]}, "structure_relaxed_in_r2scan": {"lattice_angstrom": [[6.157, 0.0, 0.0], [0.0, 8.707, 0.0], [-1.544, 2.186, 35.189]], "species": ["Rh", "Rh", "Rh", "Rh", "Rh", "Rh", "Ga", "Ga", "Ga", "Ga", "Ga", "Ga", "Rh", "Rh", "Rh", "Rh", "Rh", "Rh", "Si", "Si", "Si", "Si", "Si", "Si", "C", "Si", "Si", "C", "C", "C", "C", "C", "Si", "C", "C", "Si", "Si", "Si", "Si", "C", "Si", "C", "Si", "C", "Si", "C", "Si", "C", "Si", "C", "Si", "C", "Si", "C", "Si", "C", "Si", "C", "Si", "C", "Si", "C", "Si", "C", "Si", "C", "Si", "C", "Si", "C", "Si", "C", "Si", "C", "Si", "C", "Si", "C", "Si", "C", "Si", "C", "Si", "C", "Si", "C", "Si", "C", "Si", "C", "Si", "C", "Si", "C", "Si", "C", "Si", "C", "Si", "C", "Si", "C", "Si", "Si", "Si", "C", "C", "Si", "C", "C", "C", "C", "C", "Si", "C", "Si", "Si", "Si", "Si", "Si", "Si", "Si", "Rh", "Rh", "Rh", "Rh", "Rh", "Rh", "Ga", "Ga", "Ga", "Ga", "Ga", "Ga", "Rh", "Rh", "Rh", "Rh", "Rh", "Rh", "Ga", "Ga", "Ga", "Ga", "Ga", "Ga", "Rh", "Rh", "Rh", "Rh", "Rh", "Rh", "Ga", "Ga", "Ga", "Ga", "Ga", "Ga"], "cartesian_positions_angstrom": [[1.548, 2.938, -14.651], [4.613, 2.938, -14.65], [4.617, 0.033, -14.604], [1.544, 0.034, -14.604], [1.542, 5.857, -14.461], [4.62, 5.857, -14.464], [0.002, 1.498, -13.091], [3.08, 1.49, -13.026], [3.082, 4.442, -13.016], [0.001, 4.434, -13.036], [3.08, 7.263, -12.994], [0.002, 7.16, -12.796], [4.641, 3.04, -11.679], [1.519, 3.041, -11.679], [4.648, 0.025, -11.616], [1.51, 0.026, -11.614], [4.561, 5.814, -10.821], [1.599, 5.814, -10.822], [3.08, 7.717, -10.215], [3.08, 4.051, -10.146], [0.002, 4.158, -10.092], [-0.003, 0.403, -9.713], [1.428, 2.095, -8.49], [4.733, 2.094, -8.49], [3.08, 3.105, -8.532], [1.505, 6.569, -8.503], [4.654, 6.569, -8.502], [0.002, 3.322, -8.437], [0.001, 7.692, -8.421], [3.079, 7.623, -8.385], [1.547, 5.428, -6.979], [4.612, 5.428, -6.979], [3.079, 4.307, -6.983], [4.629, 1.091, -6.89], [1.53, 1.092, -6.89], [3.079, 0.033, -6.911], [0.001, 4.372, -6.924], [0.001, -0.003, -6.861], [4.606, 6.52, -5.403], [3.079, 3.277, -5.399], [4.618, 2.191, -5.379], [3.079, 7.621, -5.391], [1.552, 6.52, -5.403], [6.157, 3.278, -5.385], [1.54, 2.191, -5.379], [6.157, 7.591, -5.367], [0.0, 0.0, -3.848], [4.618, 5.442, -3.848], [0.0, 4.354, -3.848], [4.618, 1.088, -3.848], [3.079, 0.0, -3.848], [1.539, 5.442, -3.848], [3.079, 4.354, -3.848], [1.539, 1.088, -3.848], [1.539, 2.177, -2.309], [0.0, 7.619, -2.309], [1.539, 6.531, -2.309], [0.0, 3.265, -2.309], [4.618, 2.177, -2.309], [3.079, 7.619, -2.309], [4.618, 6.531, -2.309], [3.079, 3.265, -2.309], [3.079, 4.354, -0.77], [1.539, 1.088, -0.77], [3.079, 0.0, -0.77], [1.539, 5.442, -0.77], [6.157, 4.354, -0.77], [4.618, 1.088, -0.77], [6.157, 0.0, -0.77], [4.618, 5.442, -0.77], [4.618, 6.531, 0.77], [3.079, 3.265, 0.77], [4.618, 2.177, 0.77], [3.079, 7.619, 0.77], [1.539, 6.531, 0.77], [0.0, 3.265, 0.77], [1.539, 2.177, 0.77], [0.0, 7.619, 0.77], [0.0, 0.0, 2.309], [4.618, 5.442, 2.309], [0.0, 4.354, 2.309], [4.618, 1.088, 2.309], [3.079, 0.0, 2.309], [1.539, 5.442, 2.309], [3.079, 4.354, 2.309], [1.539, 1.088, 2.309], [1.539, 2.177, 3.848], [0.0, 7.619, 3.848], [1.539, 6.531, 3.848], [0.0, 3.265, 3.848], [4.618, 2.177, 3.848], [3.079, 7.619, 3.848], [4.618, 6.531, 3.848], [3.079, 3.265, 3.848], [3.079, 4.368, 5.378], [1.539, 1.061, 5.367], [3.09, -0.01, 5.402], [1.539, 5.455, 5.385], [-0.001, 4.368, 5.378], [4.618, 1.091, 5.39], [-0.012, -0.01, 5.402], [4.618, 5.454, 5.398], [1.539, 2.174, 6.86], [1.539, 6.549, 6.923], [4.618, 2.21, 6.91], [0.01, 3.269, 6.889], [3.068, 3.269, 6.889], [4.618, 6.484, 6.981], [6.15, 7.605, 6.977], [3.085, 7.605, 6.978], [4.617, 1.092, 8.382], [1.539, 1.162, 8.42], [1.539, 5.5, 8.435], [0.034, 0.038, 8.501], [4.617, 5.283, 8.53], [3.043, 0.039, 8.501], [0.112, 4.273, 8.489], [2.965, 4.273, 8.489], [1.539, 2.58, 9.71], [1.539, 6.338, 10.089], [4.618, 6.23, 10.143], [4.617, 1.189, 10.211], [3.136, 7.994, 10.821], [6.098, 7.993, 10.82], [3.048, 2.207, 11.609], [0.028, 2.207, 11.61], [3.056, 5.221, 11.674], [0.021, 5.221, 11.674], [1.539, 0.634, 12.787], [4.616, 0.739, 12.988], [1.538, 6.615, 13.029], [4.616, 6.625, 13.008], [4.616, 3.672, 13.02], [1.538, 3.68, 13.084], [-0.001, 8.041, 14.453], [3.077, 8.04, 14.453], [3.079, 2.217, 14.595], [6.152, 2.217, 14.596], [3.084, 5.121, 14.642], [6.148, 5.121, 14.642], [4.616, 0.761, 16.056], [4.616, 6.596, 16.062], [4.616, 3.659, 16.084], [1.537, 0.761, 16.033], [1.537, 6.592, 16.065], [1.537, 3.664, 16.085], [3.076, 8.031, 17.587], [3.076, 5.137, 17.589], [3.076, 2.203, 17.589], [6.154, 8.031, 17.589], [6.155, 5.136, 17.589], [6.155, 2.203, 17.589], [4.616, 0.763, 19.144], [4.616, 6.594, 19.112], [4.615, 3.665, 19.093], [1.537, 0.762, 19.122], [1.537, 6.597, 19.116], [1.537, 3.66, 19.094]]}}], "notes_on_the_results": {"notes": ["the search could add or remove atoms at the chemical potentials given, as if from a reservoir, and the interface energy includes what that gained; had the two crystals been their only source, with pure elements left over, the same cells would give 2.35 J/m², or less if those elements reacted in turn"]}, "run_times": ["structure search with the learned potential PET-MAD, 3 runs (76 to 158 atoms): 527 to 605 s each on 16 vCPUs (AMD EPYC, Intel Xeon).", "r²SCAN relaxation in our DFT code (158 atoms): 80 s on 16 vCPUs (AMD EPYC).", "r²SCAN single point in our DFT code (158 atoms): 424 s on 16 vCPUs (AMD EPYC)."]}